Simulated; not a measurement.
{"property": "capture of carriers at a defect's level", "host": "SiGe, ordered as zinc blende (the real alloy is random)", "formula": "SiGe", "space_group": "F-43m", "defect": "C on a site of Si next to a vacancy of Si", "symbol": "C_Si–v_Si", "level": "(0/-1)", "series": ["Capture at the levels of C_Si–v_Si in SiGe, ordered as zinc blende (the real alloy is random)", "Capture at the (0/-1) level of C_Si in SiGe, ordered as zinc blende (the real alloy is random), alone and with a neighbouring defect", "Capture at the (0/-1) level of v_Si in SiGe, ordered as zinc blende (the real alloy is random), alone and with a neighbouring defect"], "method": "Every value is calculated by DFT, and not measured, in our plane-wave PAW DFT code. Each is under its method's name: the screened hybrid HSE06; DD-r²SCAN, which is r²SCAN with a share of 1/ε∞ = 0.081 of unscreened exact exchange; the middle-range hybrid HISS; or plain r²SCAN, whose gap is too narrow. The cell has 216 sites, on r²SCAN's lattice, with a shifted 2×2×2 k-mesh and smooth cutoffs centred on 390 eV (HSE06, DD-r²SCAN, HISS and r²SCAN). The defect's runs and the band edges take large frozen cores for Ge. Each charge's start came from a search of many sites, shapes and spins in r²SCAN and HSE06, on an earlier build. HSE06 relaxed those starts. To find two states that a downhill path joins, one charge's structure is then given the other charge and relaxed. Each method relaxed both states at those spins, and followed each along the line through the minima, with closed shells kept unpolarised. Lower electronic states were searched for at both minima's structures, and not at the other points. The points take a looser SCF tolerance than the default, which moved a test's energy by under 0.2 meV. Where the carrier leaves its orbital on the defect, the difference of the two curves is extended as a straight line. Levels have Kumagai and Oba's correction (Phys. Rev. B 89, 195205), and count from that method's own band edges. Cross-sections follow Alkauskas, Yan and Van de Walle (Phys. Rev. B 90, 075202), on each method's anharmonic curves. All take HSE06's electron–phonon coupling with the bands within 26 meV of the edge, uncorrected for the cell's charge, and a point charge's Sommerfeld factor at HSE06's harmonic mean mass. That analysis is by our own code. There is no spin–orbit coupling, dispersion term, vibrational entropy or narrowing of the gap by vibrations.", "lab_check": {"result": "This kind missed most of the marks that were set before it was compared with measurements. Only its levels passed. The figures are HSE06's, mostly for Si, Ge and GaN, and no gate oxide or silicon nitride was checked.", "levels": "Passed in HSE06 and DD-r²SCAN, and missed in the other two. 55 of 57 were found, and missed by 0.13 eV on average (10% of the gap), and by up to 0.67. DD-r²SCAN's missed by 0.13, HISS's by 0.18 and r²SCAN's by 0.28. Differences within a host missed by 0.14 eV, which is 90% of their mean size, though those over 0.2 eV had the right sign in 93% of pairs. The only three in oxides (Ga₂O₃ and ZnO) were all about 0.4 eV too shallow (34 to 71% of their depth). HSE06's gaps of GaN and AlN are 8% too narrow, and the other hybrids' 5 to 16% too wide. Oxides' gaps may be further off.", "relaxation_energies": "Missed. 20 were too large by 0.17 eV on average (53% of the measured mean), as an offset and not a factor, and the other hybrids' were larger still. In GaN about 0.07 eV of that comes from how the measured ones are defined. Changes within a host were good to 28%, and those over 0.1 eV had the right sign in 96% of pairs. Ten phonon energies were 37% too low, largely as they leave out the ions beyond the cell.", "light": "Missed. All 16 energies were too low, by 0.45 eV on average (17%; DD-r²SCAN's missed by 12% and HISS's by 11%) and by up to 1.3 in ZnO, though changes over 0.2 eV within a host all had the right sign. Ten widths in GaN were within 11% on average, but their order was unreliable.", "cross_sections": "Missed badly. 30 of 44 got a value. The 16 that release under three times their relaxation energy were off by a median factor of 10, and by up to 10⁵. The other 14 were off by a median factor of about 6,000, and by up to 10¹⁰ or more, nearly all too low, as were all 7 at attractive centres.", "barriers": "Missed. The cross-sections' own had a value for only 11, which missed by 0.02 eV on average, or as much as their size. Of the 16 classical barriers on the curves, 8 were under 0.1 eV, and the rest were 0.12 to 2.3 eV. So a high barrier or a small cross-section here doesn't show that the real capture is slow."}, "known_error": "A random sample, of 69 levels of 25 defects, was repeated in HSE06 in a cell about twice as large, at one k-point. In gaps over 2 eV the levels moved by 0.3% of the gap on average, the relaxation energies by 1.5% of their mean and the barriers by 5% of theirs. In narrower gaps those were 1.3%, 7% and 27%, the last mostly in a few cases. Cross-sections typically moved under twofold, but at worst by over 10⁵ (in Ge). By the later, fuller set of those repeats, about one in nine distances between the minima, and one in seven Huang–Rhys factors, moved by 10% or more. Searching 26 crossings in all coordinates changed their barriers by about 20% of their mean, and lowered 5 by over 0.1 eV. In a small cell, VASP's HSE06 repeated 172 sums of the two relaxation energies to 0.3% of their mean in the wider gaps, and to 0.5% in the narrower. In one more it ended in another electronic state, and was 55% higher. A barrier that rests on an extended curve is rough. Searching 61 defects again, with three times the random moves, found a lower state at 7 of their 183 stable charges (4%).", "definitions": "Q is the mass-weighted distance along the straight line from the higher charge's minimum (x = 0) to the lower's (x = 1). A charge's relaxation energy is its energy at the other's structure above its own minimum. Its phonon energy is from the cell's curvature along Q about that minimum, and its Huang–Rhys factor counts the phonons in its relaxation. A barrier on the curves is the least classical energy at which the two states meet, with the carrier at its band's edge. Tunnelling or a crossing off the line can make a real activation energy far lower, and a repulsive centre's field adds to it. Marcus's is (released − λ)²/4λ, for the mean relaxation energy λ, where the two are within twofold. A capture is inverted if it releases more than the final charge's relaxation energy. Light's energies are vertical ones, between the level and that band's edge. They're given where they lie in the gap and both charges keep the carrier on the defect, and don't show that it glows. A width is at half height, for a Gaussian. It takes one vibration along the line for all those in the cell, and so is narrower than they would give wherever soft and stiff ones both take part. A cross-section is for direct capture by many phonons alone, into one final structure, and is the coefficient over √(3kT/m), with the density-of-states mass. It leaves out capture through excited or hydrogen-like states, other vibrations, Auger capture and light, so a real one can be far larger. The carrier is taken to be in its band, though many oxides trap holes by themselves. A host's atom between the sites, with an empty site beside it, has sometimes just swung aside by about 1 Å, with its bonds whole. A small v is a vacancy.", "notes_with_values_in_HSE06_unless_they_name_another_method": ["Some of these results are doubtful; see the notes after them."], "band_gap_eV": {"HSE06": 1.09, "DD-r²SCAN": 1.1, "HISS": 1.35, "r²SCAN": 0.77}, "level_above_valence_band_eV": {"HSE06": 0.46, "DD-r²SCAN": 0.37, "HISS": 0.68, "r²SCAN": 0.27}, "distance_between_the_minima_u½Å": {"HSE06": 4.83, "DD-r²SCAN": 4.37, "HISS": 2.54, "r²SCAN": 3.76}, "longest_move_of_an_atom_Å": {"HSE06": 0.23, "DD-r²SCAN": 0.2, "HISS": 0.23, "r²SCAN": 0.17}, "states": [{"charge": 0, "net_spin_μB": 0, "structure_in_HSE06": "One C lies on a 4-fold site of Si, with 4 Ge at 2.08 Å. A 4-fold site of Si is empty, 3.97 Å from the C.", "relaxation_energy_eV": {"HSE06": 0.19, "DD-r²SCAN": 0.2, "HISS": 0.14, "r²SCAN": 0.12}, "phonon_energy_meV": {"HSE06": 11, "DD-r²SCAN": 10, "HISS": 14, "r²SCAN": 10}, "Huang_Rhys_factor": {"HSE06": 18.0, "DD-r²SCAN": 20.0, "HISS": 10.0, "r²SCAN": 12.0}}, {"charge": -1, "net_spin_μB": 1, "structure_in_HSE06": "One C lies on a 4-fold site of Si, with 4 Ge at 2.06 to 2.10 Å. A 4-fold site of Si is empty, 4.01 Å from the C.", "relaxation_energy_eV": {"HSE06": 0.13, "DD-r²SCAN": 0.15, "HISS": 0.15, "r²SCAN": 0.08}, "phonon_energy_meV": {"HSE06": 7, "DD-r²SCAN": 9, "HISS": 15, "r²SCAN": 7}, "Huang_Rhys_factor": {"HSE06": 19.0, "DD-r²SCAN": 16.0, "HISS": 10.0, "r²SCAN": 11.0}}], "electron_capture": {"reaction": "C_Si–v_Si(0) + e⁻ → C_Si–v_Si(-1)", "centre": "neutral", "energy_released_eV": {"HSE06": 0.63, "DD-r²SCAN": 0.73, "HISS": 0.67, "r²SCAN": 0.51}, "barrier_rests_on_an_extended_curve_in": "HSE06, HISS and r²SCAN", "barrier_on_the_curves_eV": {"HSE06": 0.88, "DD-r²SCAN": "not found, as too few points count", "HISS": 0.98, "r²SCAN": 1.04}, "Marcus's_barrier_eV": {"HSE06": 0.34, "DD-r²SCAN": 0.43, "HISS": 0.49, "r²SCAN": 0.42}, "emitted_light_eV": {"HSE06": 0.5, "DD-r²SCAN": 0.58, "HISS": 0.52, "r²SCAN": 0.43}, "its_width_at_0_K_eV": {"HSE06": 0.07, "DD-r²SCAN": 0.05, "HISS": 0.1, "r²SCAN": 0.06}, "absorbed_light_that_frees_the_carrier_eV": {"HSE06": 0.82, "DD-r²SCAN": 0.93, "HISS": 0.81, "r²SCAN": 0.62}, "doubts_on_the_cross_section": "In HSE06 the capture releases over three times its relaxation energy, where one vibration gives far too little, and other routes usually take over. The coupling is that of one of several orbitals of nearly the same energy, so the carrier's own may differ.", "direct_multiphonon_cross_section_at_300_K_cm²": {"HSE06": "under 1e-24", "r²SCAN": "under 1e-24"}, "in_HSE06": {"coupling_eV_per_u½Å": 0.0083, "coupling_taken_at": "C_Si–v_Si(0)", "Sommerfeld_factor_at_300_K": 1.0}}, "hole_capture": {"reaction": "C_Si–v_Si(-1) + h⁺ → C_Si–v_Si(0)", "centre": "attractive", "energy_released_eV": {"HSE06": 0.46, "DD-r²SCAN": 0.37, "HISS": 0.68, "r²SCAN": 0.27}, "barrier_rests_on_an_extended_curve_in": "DD-r²SCAN and HISS", "barrier_on_the_curves_eV": {"HSE06": "not found, as the level stops moving", "DD-r²SCAN": 0.05, "HISS": "0.7 to 1.3, by where the extension begins", "r²SCAN": "not found, as the level stops moving"}, "Marcus's_barrier_eV": {"HSE06": 0.14, "DD-r²SCAN": 0.05, "HISS": 0.51, "r²SCAN": 0.07}, "emitted_light_eV": {"HSE06": 0.27, "DD-r²SCAN": 0.16, "HISS": 0.54, "r²SCAN": 0.15}, "its_width_at_0_K_eV": {"DD-r²SCAN": 0.09, "HISS": 0.09}, "absorbed_light_that_frees_the_carrier_eV": {"HSE06": 0.59, "DD-r²SCAN": 0.52, "HISS": 0.83, "r²SCAN": 0.35}, "doubts_on_the_cross_section": "An attractive centre often captures much faster through its hydrogen-like states. A value over 9.2e-14 cm² passes what s-wave scattering allows at 300 K, so it only shows that the capture is very fast.", "direct_multiphonon_cross_section_at_300_K_cm²": {"DD-r²SCAN": 9.4e-14}, "in_HSE06": {"coupling_eV_per_u½Å": 0.015, "coupling_taken_at": "C_Si–v_Si(0)", "Sommerfeld_factor_at_300_K": 5.4}}, "agreement_between_methods": {"the_level_lies": {"in the gap's lower half": "HSE06, DD-r²SCAN and r²SCAN", "in the gap's upper half": "HISS"}, "the_electron's_capture_is": {"inverted": "HSE06, DD-r²SCAN, HISS and r²SCAN"}, "the_hole's_capture_is": {"inverted": "HSE06, DD-r²SCAN, HISS and r²SCAN"}, "range_of_λ_among_the_hybrids_as_percent_of_its_mean": 21}, "atoms_in_HSE06": {"orbital_that_takes_the_carrier": "By Löwdin's projections at x = 0.5 and one k-point, which can make like atoms differ, it has 22% on Ge7 (mostly p), 15% on Ge5 (mostly p) and 5% on Ge1 (mostly p), and 17% on the half of the atoms that is furthest from the defect.", "bonds_and_near_distances_that_change_most_Å_from_0_to_-1": ["Ge1–Ge5 3.727 → 3.478", "Ge6–Ge5 3.145 → 3.393", "Ge6–Ge7 3.639 → 3.407", "Si1–Ge5 2.511 → 2.429", "Ge7–Si3 2.511 → 2.441", "Ge1–Si4 2.456 → 2.521", "Ge6–Si2 2.517 → 2.456", "Si1–Ge8 2.505 → 2.460", "Ge6–Si5 2.410 → 2.454"], "shortest_distances_between_a_vacancy's_neighbours_Å": ["Ge–Ge 3.14 → 3.39 (3.92 in the perfect crystal)", "Ge–Ge 3.34 → 3.49 (3.92 in the perfect crystal)", "Ge–Ge 3.64 → 3.41 (3.92 in the perfect crystal)", "Ge–Ge 3.73 → 3.48 (3.92 in the perfect crystal)", "Ge–Ge 3.60 → 3.63 (3.92 in the perfect crystal)", "Ge–Ge 3.99 → 3.88 (3.92 in the perfect crystal)"], "columns": "atom | place at x = 0, in Å from the defect's middle | move to x = 1, in Å | moments at x = 0 and 1, in μB", "nearest_atoms": ["C1 | -1.38 1.42 -0.01 | -0.06 -0.01 0.01 | 0.00 0.00", "Ge1 | -0.03 0.23 1.01 | -0.09 -0.15 -0.09 | 0.00 -0.03", "Ge2 | -0.21 2.63 -1.23 | -0.01 -0.06 0.03 | 0.00 0.00", "Ge3 | -2.56 0.16 -1.18 | -0.06 0.01 -0.02 | 0.00 0.00", "Ge4 | -2.59 2.59 1.22 | -0.03 -0.01 0.00 | 0.00 0.00", "Ge5 | 0.28 -2.83 -1.10 | -0.18 0.13 -0.07 | 0.00 0.24", "Ge6 | 2.51 -2.85 1.11 | 0.11 0.18 -0.01 | 0.00 0.00", "Ge7 | 2.50 0.00 -1.15 | 0.17 -0.14 -0.02 | 0.00 0.25", "Si1 | -1.20 -1.37 -2.52 | -0.12 0.02 -0.08 | 0.00 0.03", "Si2 | 3.98 -1.46 2.61 | 0.09 -0.01 0.07 | 0.00 0.01", "Si3 | 4.00 -1.40 -2.60 | 0.11 -0.03 -0.07 | 0.00 0.03", "Si4 | 1.32 1.39 2.70 | -0.04 -0.11 -0.07 | 0.00 0.00", "Si5 | 1.38 -4.22 2.74 | 0.05 0.10 -0.06 | 0.00 0.01", "Ge8 | -2.67 -2.75 -4.00 | -0.06 0.00 -0.05 | 0.00 0.02"]}, "curves_in_HSE06": {"columns": "x | Q in u½Å | the cell's energy in eV above its own minimum, of C_Si–v_Si(0) | of C_Si–v_Si(-1). Brackets mark a point that the curve leaves out, as one charge's electrons are changing their state there or before it, and a dash one that wasn't obtained.", "points": ["-2.52 | -12.17 | 2.612 | –", "-1.89 | -9.15 | 1.414 | –", "-1.29 | -6.22 | 0.621 | (1.045)", "-0.70 | -3.39 | 0.173 | (0.504)", "0.00 | 0.00 | 0.000 | 0.132", "0.25 | 1.21 | 0.018 | 0.066", "0.50 | 2.42 | 0.068 | 0.027", "0.75 | 3.63 | 0.135 | 0.007", "1.00 | 4.83 | (0.189) | 0.000", "2.15 | 10.38 | (0.280) | 0.301", "2.56 | 12.37 | – | 0.618", "3.22 | 15.55 | – | 1.413", "3.88 | 18.77 | – | 2.633"]}, "host_crystal": {"primitive_cell_Å": ["2.7734 -2.7734 0.0000", "-2.7734 0.0000 -2.7734", "2.7734 2.7734 0.0000"], "supercell_matrix": [[3, 6, 3], [3, 0, 3], [3, 0, -3]], "nearest_image_Å": 16.6, "means_over_directions_in_HSE06": {"optical_permittivity": 12.37, "static_permittivity": 12.4}, "masses_of_one_band_and_valley_in_HSE06": {"electron": {"density_of_states": 0.33, "harmonic_mean": 0.26}, "hole": {"density_of_states": 0.46, "harmonic_mean": 0.16}}}, "notes_on_the_results": {"notes_with_values_in_HSE06_unless_they_name_another_method": ["The search for starts, in HSE06 or r²SCAN, met a state well under its own lowest C_Si–v_Si(0), at this charge or another, in which the host had rearranged further or another defect had formed. That state wasn't taken as a start.", "In the search for starts C_Si–v_Si(0) had another spin within 0.1 eV, so its spin is undecided.", "In r²SCAN the search's lowest C_Si–v_Si(0) had a net spin of 2 μB, but that method's values here are at HSE06's spin.", "At the other charge's structure C_Si–v_Si(0) has a lower electronic state than the one whose values are given: by 0.17 eV in DD-r²SCAN (net spin 0 μB).", "In the search for starts C_Si–v_Si(-1) had another spin within 0.1 eV, so its spin is undecided.", "In HSE06 and r²SCAN the level stops moving along the line before it reaches the valence band. An excited state, which an extended curve may follow, or other motions could still take it there, so this doesn't show that holes are captured slowly.", "In HSE06 and r²SCAN the curves leave out one or more points at or between the minima, from where the energy or slope breaks from their trend, so barriers beyond that are less sure.", "In DD-r²SCAN the carrier moves to other atoms on the way to the conduction band, and the curves follow it. Its first orbital might give a lower barrier.", "In HISS an atom ended over 0.25 Å from its start, so the values are for another structure than HSE06's."]}, "run_times": ["HSE06 relaxation and search for lower electronic states in our DFT code, 3 runs (215 atoms): 45 to 96 s each on one H200.", "HSE06 in our DFT code: both charges' relaxations, the points of both curves, and the searches for lower electronic states (215 atoms): 531 s on one H200.", "HSE06 relaxation of the perfect supercell, and band edges in the primitive cell, in our DFT code (216 atoms): 18 s on one H200.", "HSE06 electron–phonon couplings with the band edges in our DFT code (215 atoms): 377 s on one H200.", "DD-r²SCAN in our DFT code: both charges' relaxations, the points of both curves, and the searches for lower electronic states (215 atoms): 742 s on one H200.", "DD-r²SCAN relaxation of the perfect supercell, and band edges in the primitive cell, in our DFT code (216 atoms): 28 s on one H200.", "HISS in our DFT code: both charges' relaxations, the points of both curves, and the searches for lower electronic states (215 atoms): 774 s on one H200.", "HISS relaxation of the perfect supercell, and band edges in the primitive cell, in our DFT code (216 atoms): 36 s on one H200.", "r²SCAN in our DFT code: both charges' relaxations, the points of both curves, and the searches for lower electronic states (215 atoms): 1,732 s on 32 vCPUs (AMD EPYC).", "r²SCAN relaxation of the perfect supercell, and band edges in the primitive cell, in our DFT code (216 atoms): 45 s on 32 vCPUs (AMD EPYC)."]}